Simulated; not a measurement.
{"formula": "Hf2FeCoIr2Al2", "space_group": "P-4m2", "property": "relaxed structure and formation energy", "method": {"name": "r²SCAN", "program": "dft", "known_error": "On magnetic metals in our tests, it missed measured formation enthalpies by 0.08 eV per atom and volumes by 2% on average. Its competing phases and elements may have used any of our builds. Put on one zero, their energies agreed within 0.13 meV per atom in nine of ten, but about one magnetic run in fifty ended in another state."}, "notes": ["A learned potential took the relaxation's first steps, and DFT finished it. No distortion of lower symmetry was looked for, except any that an order of spins or orbitals brings, so the crystal may be unstable against one.", "The values with spin–orbit coupling rest on a further run, with no atom moved and the spins started along c. All the others leave it out.", "The hull is built from a list of measured and predicted phases of these elements, in the same method. Most of those were relaxed by a learned potential and then loosely by DFT, which in a few left the potential's cell as it was.", "In our tests the cohesive energies of 22 transition metals missed by 0.4 eV per atom on average, and a compound carries its elements' errors in proportion.", "The states at the Fermi level are averaged over about 0.1 eV.", "A label such as Ir1 counts that element's sites, in the structure's order.", "Our list of phases has no other structure of this formula, so none was compared.", "r²SCAN puts the magnetic metals Cr, Fe and Co too low in energy beside many of their compounds, so one that has been made can seem unstable, most of all where that element is among its competing phases. In our tests, the formation energies of CoSb, Co₂P, Zr₂Co, HfCo₂, FeGe, FeSi and Cr₃Si lay about 0.1 to 0.2 eV per atom above measured ones, but those of Pt's alloys with Cr or Fe (CrPt₃, FePt, FePt₃ and Fe₃Pt) lay about as far below.", "r²SCAN can give a metal moments that are too large, or that the real one lacks, and can choose the wrong order."], "structure": {"cell": {"a": 4.361, "c": 6.171}, "sites": [["Hf", "2g", 0, 0.5, 0.2498], ["Fe", "1a", 0, 0, 0], ["Co", "1c", 0.5, 0.5, 0.5], ["Ir", "1b", 0.5, 0.5, 0], ["Ir", "1d", 0, 0, 0.5], ["Al", "2g", 0, 0.5, 0.7498]], "relaxed_in": "r²SCAN", "before_relaxation": {"source": "a calculated one from the Open Quantum Materials Database", "space_group": "P-4m2", "cell": {"a": 4.375, "c": 6.19}, "sites": [["Hf", "2g", 0, 0.5, 0.2498], ["Fe", "1a", 0, 0, 0], ["Co", "1c", 0.5, 0.5, 0.5], ["Ir", "1b", 0.5, 0.5, 0], ["Ir", "1d", 0, 0, 0.5], ["Al", "2g", 0, 0.5, 0.7501]]}}, "values": {"formation_energy_eV_per_atom": -0.789, "energy_above_hull_meV_per_atom": 30, "cohesive_energy_eV_per_atom": 6.23, "band_gap_eV": 0.0, "states_at_fermi_level_per_eV_per_atom": 0.13, "unenhanced_sommerfeld_coefficient_mJ_per_K2_per_mol_of_atoms": 0.31, "density_g_per_cm3": 12.88, "volume_Å3_per_atom": 14.67, "magnetic_order": "antiferromagnetic", "kind_of_order_is_decided_in_this_method": true, "net_moment_μB_per_formula_unit": 0.0, "formation_energy_with_spin_orbit_eV_per_atom": -0.791, "band_gap_with_spin_orbit_eV": 0.0, "states_at_fermi_level_with_spin_orbit_per_eV_per_atom": 0.13, "dimensions_of_bonding": 3, "is_polar": false, "nearest_neighbours_Å": {"Co–Al": 2.67, "Hf–Fe": 2.67, "Hf–Ir": 2.67, "Ir–Al": 2.67}, "neighbours": {"Hf": "2 Fe at 2.67 Å, 4 Ir at 2.67 Å, 2 Co at 2.67 Å and 6 Al (4 at 3.08 and 2 at 3.09 Å)", "Fe": "4 Hf at 2.67 Å, 4 Al at 2.67 Å and 6 Ir (4 at 3.08 and 2 at 3.09 Å)", "Co": "4 Al at 2.67 Å, 4 Hf at 2.67 Å and 6 Ir (4 at 3.08 and 2 at 3.09 Å)", "Ir1": "4 Hf at 2.67 Å, 4 Al at 2.67 Å, 4 Fe at 3.08 Å and 2 Co at 3.09 Å", "Ir2": "4 Al at 2.67 Å, 4 Hf at 2.67 Å, 4 Co at 3.08 Å and 2 Fe at 3.09 Å", "Al": "2 Co at 2.67 Å, 4 Ir at 2.67 Å, 2 Fe at 2.67 Å and 6 Hf (4 at 3.08 and 2 at 3.09 Å)"}, "lowest_mixture_of_other_formulas": [{"formula": "HfIrAl", "space_group": "Pnma", "share_of_atoms": 0.667, "formation_energy_eV_per_atom": -1.016, "structure_is_from": "OQMD"}, {"formula": "Fe9Co7", "space_group": "Pm-3m", "share_of_atoms": 0.222, "formation_energy_eV_per_atom": -0.205, "structure_is_from": "the Materials Project"}, {"formula": "HfCoIrAl", "space_group": "F-43m", "share_of_atoms": 0.111, "formation_energy_eV_per_atom": -0.865, "structure_is_from": "OQMD"}], "energy_above_that_mixture_meV_per_atom": 30}, "notes_on_the_results": {"notes": ["The formation energy is relative to hcp Hf, ferromagnetic bcc Fe, ferromagnetic fcc Co (lower in r²SCAN than its usual form), fcc Ir and fcc Al.", "Its electrons could fill whole bands, but these overlap the next by at least 1.18 eV."]}, "run_times": {"relaxation_and_ground_state": ["The learned potential PET-OMat, first guess at the structure, which DFT may not use (8 atoms): 7 s on 4 vCPUs (AMD EPYC).", "r²SCAN single point, 10 runs: from 10 s (8 atoms, 392 k-points, light settings) to 64 s (8 atoms, 720 k-points, spin-polarised) on 4 vCPUs (AMD EPYC), summing to 5.6 min.", "r²SCAN single point, 6 runs (spin-polarised): from 20 s (16 atoms, 256 k-points, light settings) to 50 s (32 atoms, 100 k-points, light settings) on 16 vCPUs (AMD EPYC), summing to 2.9 min.", "r²SCAN relaxation (8 atoms, 360 k-points, spin-polarised, 5 steps): 18 s on 16 vCPUs (AMD EPYC).", "r²SCAN single point, 4 runs (8 atoms, spin-polarised, light settings): from 42 s (360 k-points) to 69 s (400 k-points) on 4 vCPUs (AMD EPYC), summing to 3.9 min.", "r²SCAN single point (16 atoms, 180 k-points, spin-polarised, light settings): 69 s on 16 vCPUs (AMD EPYC).", "r²SCAN single point with band energies (16 atoms, 360 k-points, bands at 100 k-points, spin-polarised): 47 s on 16 vCPUs (AMD EPYC).", "r²SCAN single point with density of states (16 atoms, 5×5×5 k-mesh, 10×10×10 k-mesh for the density of states, spin-polarised): 42 s on 16 vCPUs (AMD EPYC).", "r²SCAN+SOC single point with density of states (16 atoms, 5×5×5 k-mesh, 10×10×10 k-mesh for the density of states): 75 s on 16 vCPUs (AMD EPYC).", "Together these used 2.5 vCPU-hours."]}}